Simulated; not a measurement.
{"formula": "TaV3C", "space_group": "Pnma", "property": "orbital make-up of the electronic states", "method": {"name": "r²SCAN, with Löwdin's projections of the states", "program": "our DFT code", "known_error": "In our tests on 61 crystals, our DFT code and VASP agreed within 0.05 eV on a centre and 1 point on a share nine times in ten, but another choice of orbitals often changes a share by 10 to 60% of itself, and typically moves a centre by 0.1 eV, or by 0.3 for an early metal's d and 0.7 for a metal's p."}, "notes": ["Our DFT code projects the states on free atoms' orbitals, made orthogonal by Löwdin's method, and our own script averages over energy, so counts and shares are approximate.", "A shell's centre is the mean energy of the middle 80% of its filled states, over all its element's atoms, and its marks are the means around their 10% and 90% points. Its count includes its share of the bonds, so a formally empty shell has one too.", "Energies are from the Fermi level, and states are counted down to −17 eV. A shell may have gaps between its marks, so its centre is a mean and needn't be a level. Weight in a distant band can pull a mark far out, and the centre too.", "Densities of states are of both spins, and are converged to about 5%, except beside narrow peaks and in dips. Those at the Fermi level are averaged over about 0.1 eV, so beside a steep edge they take in its tail.", "The rest of the states lies in shells that aren't named, such as most elements' outer s, or in no orbital, as between the atoms. Most metals' empty p shells aren't projected on, so their neighbours' counts and shares take in part of that weight.", "These states are calculated without spin–orbit coupling, which would split Ta 5d."], "structure": {"cell": {"a": 7.712, "b": 3.065, "c": 10.259}, "sites": [["Ta", "4c", 0.1698, 0.25, 0.0187], ["V", "4c", 0.0453, 0.25, 0.4195], ["V", "4c", 0.3438, 0.25, 0.2815], ["V", "4c", 0.4031, 0.25, 0.7329], ["C", "4c", 0.1447, 0.25, 0.6295]], "relaxed_in": "r²SCAN", "starting_structure": "a calculated one from the Alexandria database"}, "values": {"filled_shells": {"Ta 5d": {"electrons_per_atom": 4.0, "centre_eV": -2.17, "lower_mark_eV": -5.1, "upper_mark_eV": -0.7}, "V 3d": {"electrons_per_atom": 4.0, "centre_eV": -1.79, "lower_mark_eV": -4.5, "upper_mark_eV": -0.5}, "C 2p": {"electrons_per_atom": 3.5, "centre_eV": -4.35, "lower_mark_eV": -5.8, "upper_mark_eV": -1.9}}, "states_at_the_fermi_level_per_eV_per_atom": 0.55, "mean_states_per_eV_per_atom_in_ranges_from_the_fermi_level": {"−1.5 to 0 eV": 1.11, "−0.3 to 0 eV": 0.53, "0 to 0.3 eV": 0.48, "0 to 1.5 eV": 0.51}, "shares_at_the_fermi_level_percent": {"V 3d": 73, "Ta 5d": 15, "C 2p": 2, "the rest": 10}, "states_at_the_fermi_level_per_eV_per_atom_of_its_element": {"Ta 5d": 0.42, "V 3d": 0.67, "C 2p": 0.042}}, "ground_state": {"method": "r²SCAN", "program": "our DFT code", "energy_above_hull_meV_per_atom": 41, "magnetic_order": "none"}, "notes_on_the_results": {"notes": ["Within 1.5 eV of the Fermi level the density of states, per eV and atom and averaged over about 0.1 eV, is highest (1.45) at −1.45 eV. It stays above half of that from −1.88 to −0.33 eV, which reaches beyond those 1.5 eV. Within 1.5 eV of the Fermi level it is lowest (0.33) at +0.45 eV."]}, "run_times": {"this_property": ["Our DFT code, r²SCAN single point with density of states (20 atoms, 240 k-points, 1,323-point k-mesh for the density of states): 59 s on 16 vCPUs (AMD EPYC)."]}}